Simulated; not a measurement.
{"formula": "FeNi4Rh4", "space_group": "I4/mmm", "property": "plasma frequency and Fermi velocity", "method": {"name": "r²SCAN", "program": "The DFT code and BoltzTraP2 26.3.1", "known_error": "In our tests on 28 metals, its plasma frequencies missed the measured ones by 13% in the median and were mostly too high, most of all in the magnets Fe and FeSn, at 1.7 and 2.6 times the measured."}, "notes": ["BoltzTraP2 interpolated the bands from 1170 irreducible k-points. The sums over the Fermi surface are at 300 K, without spin–orbit coupling. The plasma frequency is Drude's, unscreened. All electrons are taken to have one mean free path λ, which isn't calculated. Correlations that make electrons heavier are left out.", "These are the figures of the magnetic order that is given, and can change much with that order.", "The remaining notes are on the crystal's structure and ground state.", "r²SCAN puts the magnetic metals Cr, Fe and Co too low in energy beside many of their compounds, so one that has been made can seem unstable, most of all where that element is among its competing phases.", "r²SCAN can give a metal moments that are too large, or that the real one lacks, and can choose the wrong order."], "caution": "The crystal's structure or ground state is in some doubt; see the notes after the results.", "structure": {"cell": {"a": 7.858, "c": 3.609}, "sites": [["Fe", "2a", 0, 0, 0], ["Ni", "8i", 0.3405, 0, 0], ["Rh", "8h", 0.3333, 0.3333, 0]], "relaxed_in": "r²SCAN", "starting_structure": "a calculated one from the Alexandria database"}, "values": {"plasma_frequency_eV": 4.56, "rms_fermi_velocity_1e5_m_per_s": 3.21, "resistivity_times_mean_free_path_1e-16_ohm_m2": 9.2, "lowest_plasma_frequency_eV": 4.28, "highest_plasma_frequency_eV": 5.07, "resistivity_times_mean_free_path_along_best_axis_1e-16_ohm_m2": 7.01, "resistivity_times_mean_free_path_along_worst_axis_1e-16_ohm_m2": 10.9, "spin_polarisation_of_current_percent": 35}, "ground_state": {"method": "r²SCAN", "program": "dft", "energy_above_hull_meV_per_atom": 51, "magnetic_order": "ferromagnetic"}, "notes_on_the_results": {"notes": ["The plasma frequency is 4.28 eV in the ab plane and 5.07 along c, with a root mean square of 4.56.", "The resistivity times λ is 10.9 × 10⁻¹⁶ Ω m² in the ab plane and 7.01 along c, with a harmonic mean of 9.20.", "The mean plasma frequency is 3.74 eV for the majority spin and 2.60 eV for the minority spin, which add in squares. In these sums the two spins have 0.36 and 0.60 states per eV and atom, with root-mean-square velocities of 4.28 and 2.32 × 10⁵ m/s. With one relaxation time, the current's spin polarisation is 35%, in favour of the majority spin.", "The remaining notes are on the crystal's structure and ground state.", "The ground state leaves out spin–orbit coupling, which is strong on Rh, and can change or remove the moments, and with them the order and any gap."]}, "run_times": {"this_property": ["r²SCAN single point with band energies, 10 runs (9 atoms, 1,029 k-points, spin-polarised): from 11 s (bands at 78 k-points) to 55 s (bands at 320 k-points) on 16 vCPUs, summing to 4.3 min.", "BoltzTraP2, band interpolation and Boltzmann transport, 4 runs (9 atoms): from 18 s (20 bands, 78 irreducible k-points) to 35 s (21 bands, 1,170 irreducible k-points) on 4 vCPUs (AMD EPYC), summing to 97 s.", "Together these used 75 vCPU-minutes."]}}